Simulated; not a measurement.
{"formula": "Mn2Co4Zn3", "space_group": "P-3m1", "property": "magnetic ground state among collinear orders", "method": {"name": "r²SCAN", "program": "dft", "known_error": "On metals of V to Ni other than oxides and halides in our tests, it told rightly whether a magnet has a net moment or is an antiferromagnet in 82 of 96, made strong magnets' net moments 14% too large on average, and gave moments to 13 of 22 that have no magnetic order. Its competing phases and elements may have used any of our builds. Put on one zero, their energies agreed within 0.13 meV per atom in nine of ten, but about one magnetic run in fifty ended in another state."}, "notes": ["The moments are spins alone, and a site's is that within a sphere whose radius is about 0.4 of its atom's shortest bond.", "A label such as Co1 counts that element's sites, in the structure's order.", "Moments that are too large can reverse the polarisation's sign, as they do in iron.", "r²SCAN puts the magnetic metals Cr, Fe and Co too low in energy beside many of their compounds, so one that has been made can seem unstable, most of all where that element is among its competing phases.", "In our tests r²SCAN made most magnetic metals' net moments too large, a few by over half. A weak moment can be several times too large, and even a large one may not be real."], "caution": "Some of these results are doubtful; see the notes after them.", "values": {"magnetic_order": "ferromagnetic", "kind_of_order_is_decided_in_this_method": true, "net_moment_μB_per_formula_unit": 11.96, "magnetisation_T": 1.29, "site_moments_μB": {"Mn": 3.2, "Co1": 1.59, "Co2": 1.51, "Zn1": -0.07, "Zn2": -0.05}, "spin_polarisation_at_fermi_level_percent": -50, "list_of_orders": [{"order": "parallel spins", "energy_meV_per_magnetic_atom": 0}, {"order": "spins opposed in none of the Co1–Co1 pairs at 2.43 Å, all of the Co2–Mn pairs at 2.44 Å, none at 2.48 Å and none of the Co1–Co2 pairs at 2.91 Å", "energy_meV_per_magnetic_atom": 32}, {"order": "spins opposed in none of the Co1–Co1 pairs at 2.43 Å, none of the Co2–Mn pairs at 2.44 Å, 1/3 at 2.48 Å and 2/3 of the Co1–Co2 pairs at 2.91 Å", "energy_meV_per_magnetic_atom": 38}, {"order": "spins opposed in all of the Co1–Co1 pairs at 2.43 Å, none of the Co2–Mn pairs at 2.44 Å, none at 2.48 Å and none of the Co1–Co2 pairs at 2.91 Å", "energy_meV_per_magnetic_atom": 38}]}, "structure": {"cell": {"a": 4.08, "c": 7.5}, "sites": [["Mn", "2d", "1/3", "2/3", 0.2135], ["Co", "2c", 0, 0, 0.3382], ["Co", "2d", "1/3", "2/3", 0.888], ["Zn", "1a", 0, 0, 0], ["Zn", "2d", "1/3", "2/3", 0.5631]], "relaxed_in": "r²SCAN", "starting_structure": "a calculated one from the Alexandria database"}, "ground_state": {"method": "r²SCAN", "program": "dft", "energy_above_hull_meV_per_atom": 90}, "notes_on_the_results": {"notes": ["By their coarse meshes of k-points, the list's energies can be several meV off.", "The polarisation is averaged over about 0.1 eV, and is negative since it favours the minority spin.", "This is the lowest state found from 33 collinear starts. The list's distances and energies, per Mn or Co atom, are from rougher runs with fewer k-points, on the structure relaxed from parallel spins. With the two compared states relaxed and with the full k-points, the best other state lies 24 meV per Mn or Co atom higher. The list leaves out further states, from +50 up."]}}